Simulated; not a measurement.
{"formula": "La4InGe", "space_group": "P2_1/m", "property": "Bader charges", "method": {"name": "r²SCAN, with Bader's analysis of the density", "program": "our DFT code", "known_error": "In our tests on over 100 crystals, our DFT code's and VASP's mean charges of an element differed by 0.01 e in the median, and by about 0.3 e at most, in perchlorates, where our DFT code's match a calculation with all the electrons."}, "notes": ["Sites are numbered by element in the order of the structure's list, and are given only where an element's atoms differ by 0.05 e or more.", "A Bader charge is not an oxidation state: in a salt it's usually smaller, and in an alloy it also counts how the atoms share the space.", "Our own script averages the atoms' charges, and gives any maximum of the density on a bond between two like atoms of a non-metal or metalloid to those atoms.", "Electrons between the atoms, as in an electride, count as an atom's unless the density has a maximum there.", "The remaining notes are on the crystal's structure and ground state.", "r²SCAN can give a metal moments that are too large, or that the real one lacks, and can choose the wrong order."], "structure": {"cell": {"a": 6.01, "b": 7.087, "c": 9.155, "beta": 100.68}, "sites": [["La", "2e", 0.1639, 0.25, 0.0471], ["La", "2e", 0.8021, 0.25, 0.6286], ["La", "4f", 0.3331, 0.5206, 0.7418], ["In", "2e", 0.226, 0.25, 0.4169], ["Ge", "2e", 0.6586, 0.25, 0.9503]], "relaxed_in": "r²SCAN", "starting_structure": "a calculated one from the Alexandria database"}, "values": {"mean_charges_e": {"La": 0.92, "In": -1.78, "Ge": -1.9}, "charges_of_unlike_sites_e": {"La1": 1.07, "La2": 0.97, "La3": 0.82}, "mean_basin_volumes_Å3": {"La": 28.7, "In": 42.5, "Ge": 34.5}}, "ground_state": {"method": "r²SCAN", "program": "our DFT code", "energy_above_hull_meV_per_atom": 44, "magnetic_order": "ferromagnetic"}, "run_times": {"this_property": ["Our DFT code, r²SCAN single point with Bader charges (12 atoms, 240 k-points, spin-polarised): 2.5 min on 16 vCPUs (Intel Xeon)."]}}